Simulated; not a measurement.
{"formula": "ZnTiN2", "space_group": "P3m1", "property": "phonon spectrum", "method": {"name": "harmonic phonons by finite displacements in r²SCAN", "program": "Our DFT code for the forces and phonopy 4.13 for the interpolation, with our own scripts for the force constants and sums", "known_error": "In our tests of r²SCAN, 11 of 136 crystals with a measured structure had an imaginary mode, and in 7 crystals whose lowest mode was at 20i to 73i cm⁻¹, VASP's lay within 9 cm⁻¹ of it."}, "notes": ["The LO–TO splitting is from Born charges and ε∞ found by perturbation theory in our DFT code with r²SCAN.", "The optical frequencies at Γ are without the shift of the longitudinal modes.", "The zone's boundary is listed only where a wave doubles the cell.", "A negative frequency is an imaginary one.", "Wavevectors q are in the reciprocal axes of the conventional cell.", "The remaining notes are on the crystal's structure and ground state.", "The gap in r²SCAN is typically 20 to 30% too narrow, by our tests."], "caution": "Some of these results are doubtful; see the notes after them.", "structure": {"cell": {"a": 3.065, "c": 5.201}, "sites": [["Zn", "1a", 0, 0, 0], ["Ti", "1b", "1/3", "2/3", 0.4513], ["N", "1a", 0, 0, 0.6289], ["N", "1c", "2/3", "1/3", 0.205]], "relaxed_in": "r²SCAN", "starting_structure": "a calculated one from the Alexandria database"}, "values": {"has_imaginary_modes": null, "highest_frequency_cm-1": 744, "optical_frequencies_at_gamma_cm-1": [63, 63, 246, 246, 349, 481, 481, 497, 712], "highest_longitudinal_frequency_at_gamma_cm-1": 742, "frequencies_at_zone_boundary_cm-1": {"A": [52, 52, 72, 72, 245, 263, 278, 278, 470, 470, 628, 744], "M": [55, 136, 144, 200, 217, 413, 422, 463, 467, 564, 650, 675], "L": [63, 131, 144, 180, 214, 404, 409, 457, 480, 554, 627, 687]}, "dispersion_cm-1": {"(ζ, 0, 0)": {"ζ = 0": [0, 0, 0, 63, 120, 246, 349, 473, 481, 497, 664, 712], "ζ = 1/12*": [-38, 33, 80, 91, 143, 264, 345, 452, 481, 516, 666, 708], "ζ = 1/8*": [-37, 53, 105, 108, 173, 285, 341, 438, 481, 528, 668, 704], "ζ = 1/4*": [38, 107, 133, 156, 272, 319, 360, 417, 473, 557, 671, 687], "ζ = 3/8*": [57, 133, 144, 185, 244, 380, 411, 444, 463, 566, 660, 677], "ζ = 1/2": [55, 136, 144, 200, 217, 413, 422, 463, 467, 564, 650, 675]}, "(ζ, ζ, 0)": {"ζ = 0": [0, 0, 0, 63, 120, 246, 349, 473, 481, 497, 664, 712], "ζ = 1/6": [98, 118, 131, 178, 290, 312, 383, 412, 488, 555, 670, 680], "ζ = 1/4*": [119, 150, 170, 214, 261, 357, 438, 461, 508, 552, 656, 662], "ζ = 1/3": [129, 167, 177, 209, 293, 343, 480, 482, 495, 571, 640, 653], "ζ = 1/2": [55, 136, 144, 200, 217, 413, 422, 463, 467, 564, 650, 675]}, "(0, 0, ζ)": {"ζ = 0": [0, 0, 0, 63, 63, 246, 246, 356, 481, 481, 624, 742], "ζ = 1/8*": [21, 21, 65, 65, 71, 250, 250, 349, 480, 480, 625, 742], "ζ = 1/4*": [38, 38, 68, 68, 138, 261, 261, 330, 476, 476, 626, 743], "ζ = 3/8*": [49, 49, 71, 71, 200, 273, 273, 298, 472, 472, 627, 744], "ζ = 1/2": [52, 52, 72, 72, 245, 263, 278, 278, 470, 470, 628, 744]}}, "density_of_states": {"bin_width_cm-1": 40, "percent_of_modes": [1, 3, 7, 12, 9, 4, 5, 3, 3, 5, 9, 9, 5, 6, 1, 3, 8, 5, 0], "percent_imaginary": 0.2}, "mean_frequency_cm-1": null, "zero_point_energy_meV_per_atom": null, "vibrational_entropy_J_per_K_mol_atoms": null, "isochoric_heat_capacity_J_per_K_mol_atoms": null}, "ground_state": {"method": "r²SCAN", "program": "our DFT code", "energy_above_hull_meV_per_atom": 44, "magnetic_order": "none"}, "notes_on_the_results": {"notes": ["The force constants are from frozen waves at 8 distinct wavevectors, on a superlattice that is at least 10 Å across. One more wave was calculated, where the interpolation was imaginary.", "It isn't settled whether any mode is imaginary. The lowest calculated mode is 2i cm⁻¹ at q = (0, 1/8, 1/8). That mode's stiffness is within the calculation's noise of zero. It has 59% of its kinetic energy on Ti and 32% on Zn, and moves the atoms mostly perpendicular to c. Ti moves furthest.", "The sums over the modes don't count as values, since they need every mode to be real, which is in doubt. With every imaginary mode, which is 0.2% of all, taken as a real one of the same size, the sums over the zone give a mean frequency of 361 cm⁻¹, a zero-point energy of 67.1 meV per atom, and at 298 K an entropy of 19.7 and a heat capacity of 18.9 J/(K·mol of atoms). The lowest gap in the spectrum runs from 571 to 624 cm⁻¹.", "The dispersion's lines are in the reciprocal axes of the conventional cell, and run from Γ up to the wave that doubles the primitive cell. A point with * is interpolated, which is least sure for the lowest branches, and can make a real mode imaginary. At ζ = 0 the longitudinal modes have their shift for that direction. A mode with * that lies below the lowest calculated one may be the interpolation's own error. Here the interpolation may well make the lowest modes too soft.", "The remaining notes are on the crystal's structure and ground state.", "The crystal lies 44 meV per atom above another structure of this formula, one from the Materials Project in space group Pna2_1."]}, "run_times": {"this_property": ["Our DFT code, r²SCAN single point, 30 runs: from 7 s (4 atoms, 648 k-points) to 26 s (8 atoms, 324 k-points) on 4 vCPUs (AMD EPYC), summing to 9.4 min.", "Our DFT code, r²SCAN single point, 26 runs: from 9 s (12 atoms, 6×6×6 k-mesh) to 49 s (24 atoms, 108 k-points) on 16 vCPUs, summing to 9.2 min.", "Our DFT code, r²SCAN DFPT permittivity and Born charges with their ground state (4 atoms, 375 k-points, further k-points of its own for the field's response): 22 s on 4 vCPUs (AMD EPYC).", "phonopy, phonon spectrum and thermal properties from given force constants (4 atoms): 3 s on 4 vCPUs (AMD EPYC).", "phonopy, phonon density of states from given force constants (4 atoms): 2 s on 4 vCPUs (AMD EPYC).", "phonopy, phonon dispersion from given force constants (4 atoms): 2 s on 4 vCPUs (AMD EPYC).", "Together these used 3.1 vCPU-hours."]}}